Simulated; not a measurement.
{"formula": "MgO", "space_group": "Fm-3m", "property": "relaxed structure and ground state", "method": {"name": "PBEsol", "program": "VASP 6.6.1", "in_general": "The crystal is relaxed with density functional theory in VASP, a plane-wave PAW code, using PBEsol, a GGA functional, with spin. DFT starts from a learned potential's guess (PET-MAD or PET-OMat) where that lies near the starting structure, and from the starting structure too where the guess goes far. A few collinear magnetic orders are tried wherever a moment survives, and the relaxation keeps the starting symmetry unless such an order lowers it. All this is at 0 K, for perfectly ordered crystals, without zero-point energy, spin–orbit coupling, a Hubbard U or long-range dispersion forces. VASP gives the energies, forces and stresses, and our own optimiser moves the atoms and the cell, with the stress corrected for the finite cutoff."}, "structure": {"cell": {"a": 4.217}, "sites": [["Mg", "4a", 0, 0, 0], ["O", "4b", 0.5, 0.5, 0.5]], "relaxed_in": "PBEsol", "starting_structure": "a measured one from the Crystallography Open Database", "before_relaxation": {"space_group": "Fm-3m", "cell": {"a": 4.212}, "sites": [["Mg", "4a", 0, 0, 0], ["O", "4b", 0.5, 0.5, 0.5]]}}, "values": {"volume_Å3_per_atom": 9.37, "density_g_per_cm3": 3.57, "formation_energy_eV_per_atom": -2.77, "band_gap_eV": 4.6, "least_direct_gap_eV": 4.6, "magnetic_order": "none"}, "measured": ["Measured at 298 K: a = 4.212 Å (Fiquet et al., Physics and Chemistry of Minerals, 1999; COD 9006768). The relaxed volume is 0.4% larger."], "notes_on_the_results": {"notes": ["Relaxed MgO: space group Fm-3m, 2 atoms in the primitive cell, 9.37 Å³ per atom, 3.57 g/cm³", "Neighbours: Mg has 6 O at 2.11 Å [MgO₆ octahedron]. O has 6 Mg at 2.11 Å. The shortest Mg–Mg distance is 2.98 Å.", "Formation energy: −2.770 eV per atom, from hcp Mg (space group P6_3/mmc) and O₂ molecules.", "Magnetism: no moments survive from a start with parallel spins.", "Band gap (PBEsol): 4.60 eV, direct, at Γ."]}, "run_times": {"this_calculation": ["VASP, PBEsol single point, 2 runs (2 atoms): 5 s (10×10×10 k-mesh) and 6 s (6×6×6 k-mesh, spin-polarised, light settings) on 16 vCPUs (AMD EPYC).", "The learned potential PET-OMat, finite-difference Hessian to precondition DFT's relaxation (2 atoms): 10 s on 4 vCPUs (AMD EPYC).", "VASP, PBEsol relaxation (2 atoms, 6×6×6 k-mesh, 3 steps): 9 s on 16 vCPUs (AMD EPYC).", "VASP, PBEsol single point with band energies (2 atoms, 8×8×8 k-mesh, bands at 110 k-points): 7 s on 16 vCPUs (AMD EPYC).", "Together these used 7.9 vCPU-minutes."]}}